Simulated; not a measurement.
{"formula": "Sc(HCO2)3", "space_group": "R-3c", "property": "spin–orbit splittings at the band edges", "method": {"name": "r²SCAN with spin–orbit coupling", "program": "dft", "known_error": "In our tests on 11 semiconductors with no atom heavier than tellurium, r²SCAN's split-off energies were typically 5% under the measured ones (in Carrier and Wei, arXiv:cond-mat/0403409), while its gaps are usually too narrow, and its spin splittings have had only one test against measurement (Sakano et al., arXiv:1205.3005)."}, "notes": ["The bands, and so the gap, were made self-consistent with spin–orbit coupling, with no atom moved.", "The crystal has an inversion, which with time reversal keeps every level twofold, so no band's spins are split.", "Coordinates of k are in the reciprocal axes of the conventional cell.", "The remaining notes are on the crystal's structure and ground state.", "The gap in r²SCAN+rVV10 is typically 20 to 30% too narrow, by our tests."], "structure": {"cell": {"a": 10.343, "c": 9.05}, "sites": [["Sc", "6b", 0, 0, 0], ["H", "18e", 0.3283, 0, 0.25], ["C", "18e", 0.2223, 0, 0.25], ["O", "36f", 0.0183, 0.1759, 0.372]], "relaxed_in": "r²SCAN+rVV10", "starting_structure": "a measured one from the Crystallography Open Database"}, "values": {"r²SCAN_gap_without_the_coupling_eV": 4.19, "r²SCAN_gap_with_the_coupling_eV": 4.18, "valence_top_at": "near k = (0.48, 0.52, 0.21)", "conduction_bottom_at": "zone-boundary point k = (0.5, 0.5, 0)", "valence_spin_splitting_meV": 0, "valence_spin_splitting_coefficient_α_eV_Å": 0, "conduction_spin_splitting_meV": 0, "conduction_spin_splitting_coefficient_α_eV_Å": 0}, "ground_state": {"method": "r²SCAN+rVV10", "program": "dft", "energy_above_hull_meV_per_atom": 123, "magnetic_order": "none"}, "notes_on_the_results": {"notes": ["Without the coupling, neither edge is a threefold level that lies clear of the other bands, so no split-off energy is given.", "The remaining notes are on the crystal's structure and ground state.", "Its volume ends 6% smaller than in the measured structure from which it began. The calculation leaves out thermal and zero-point expansion."]}, "run_times": {"this_property": ["r²SCAN single point, 2 runs (26 atoms): 9 s (54 k-points) and 14 s (175 k-points) on 4 vCPUs (AMD EPYC).", "r²SCAN single point with band energies (26 atoms, 54 k-points, bands at 41 k-points): 7 s on 16 vCPUs (AMD EPYC).", "r²SCAN single point with band energies (26 atoms, 54 k-points, bands at 16 k-points): 13 s on 4 vCPUs (AMD EPYC).", "r²SCAN+SOC single point with band energies (26 atoms, 54 k-points, with a search for the band edges over many further k-points): 14 s on 16 vCPUs (AMD EPYC).", "Together these used 8.0 vCPU-minutes."]}}